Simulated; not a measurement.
{"formula": "Cd2SnGeP4", "space_group": "I-4", "property": "point defect", "of": {"defect": "C on P's site"}, "method": {"name": "r²SCAN supercell at one k-point, searched from several starting structures in PBEsol, corrected for its size, and set against HSE06's band edges", "program": "VASP 6.6.1, with our DFT code for the band edges and the permittivity, and pydefect 0.10.1 for the correction", "known_error": "Twenty-four acceptors' levels were 0.26 eV from measured ones on average, and mostly too deep; formation energies were 0.5 eV off for Schottky and Frenkel pairs, nearly all in halides, and a like calculation of neutral oxygen vacancies was 0.8 eV off."}, "notes": ["Only the nearest neighbours are listed, so longer bonds may be left out."], "caution": "Some of these results are doubtful; see the notes after them.", "values": {"host_band_gap_eV": 1.4, "stable_charges": [0, -1], "transition_levels": [{"charges": "0/-1", "above_valence_band_eV": 0.03, "below_conduction_band_eV": 1.37, "kind": "shallow acceptor"}], "formation_energy_with_fermi_level_at_valence_band_top_eV": {"+3": 3.88, "0": 3.22, "-1": 3.25}, "formation_energy_with_fermi_level_in_mid_gap_eV": 2.55, "growth_for_these_energies": {"favours_the_defect": "most", "chemical_potentials_from_elements_at_0_K_eV": {"C": 0.0, "P": -0.32}, "in_equilibrium_with": ["elemental C", "elemental Ge", "solid CdGeP₂ from the Materials Project", "solid Cd₃P₂ from the Materials Project"]}}, "structure": {"cell": {"a": 5.845, "c": 11.227}, "sites": [["Cd", "2a", 0, 0, 0], ["Cd", "2c", 0, 0.5, 0.25], ["Sn", "2b", 0, 0, 0.5], ["Ge", "2d", 0, 0.5, 0.75], ["P", "8g", 0.2293, 0.2649, 0.6309]], "relaxed_in": "r²SCAN", "starting_structure": "a calculated one from the Open Quantum Materials Database"}, "ground_state": {"method": "r²SCAN", "program": "our DFT code", "energy_above_hull_meV_per_atom": 4, "magnetic_order": "none"}, "notes_on_the_results": {"notes": ["Charges from +3 to −1 were calculated, in a supercell of 48 atoms whose images lie 10.8 Å apart. There, at one mean-value k-point, away from Γ, VASP relaxed 16 defect structures with PBEsol, and then, with r²SCAN, the best at each charge that the defect held. A relaxation stops, often at its first step in the second functional, once it is predicted to gain under 4 meV more in the first or 8 meV in the second, and that gain is counted. One that runs out of steps may have up to 50 meV left. The size correction (after Kumagai and Oba) uses a static permittivity of 13.4.", "Aligned by the mean electrostatic potential, HSE06's valence-band top lies 0.25 eV below r²SCAN's, and its conduction-band bottom 0.13 eV above r²SCAN's, whose gap is 1.02 eV with the supercell's settings. These values leave out spin–orbit coupling, which hardly changes the ground state's gap. Unless it is said below, a deep level stays put while those edges move, so its depth changes by that edge's shift.", "The level (0/−1) is shallow: no deeper state of its hole was found by a search that began in PBEsol, and a hydrogen-like model with a calculated band mass of 0.39 free-electron masses binds it by roughly 0.029 eV.", "At a charge of −1, it has 1 Ge at 1.96 Å, 1 Sn at 2.17 Å and 2 Cd at 2.27 to 2.30 Å, where P had 1 Ge at 2.34 Å, 1 Sn at 2.52 Å and 2 Cd at 2.56 to 2.59 Å.", "At a charge of +3 it or the atoms near it can rearrange, but the best such structure that was found misses being stable by 0.65 eV where it comes nearest: it has 1 P at 1.70 Å, 1 Ge at 1.97 Å and 1 Sn at 2.23 Å, where P had 1 Ge at 2.34 Å, 1 Sn at 2.52 Å and 2 Cd at 2.56 to 2.59 Å (of which 2 Cd are now 3.57 to 4.09 Å away), and lies 1.3 Å off the site, and one P atom has moved 1.0 Å towards the defect's site.", "These energies put the crystal 4 meV per atom above its competing phases of other formulas, which is within the functional's error, so it is taken as level with them, which narrows the chemical potentials' range or fixes them.", "With the Fermi level at the valence-band top, the formation energy is 3.79 eV at a charge of +2 and 3.92 eV at +1. By these runs those charges are never stable, and in a larger cell the defect may not keep them.", "The remaining notes are on the crystal's structure and ground state.", "At its size, the gap in r²SCAN is typically 20 to 40% too narrow, by our tests, and can be under half the real one."]}, "run_times": {"this_property": ["Our DFT code, r²SCAN single point (8 atoms, 4×4×4 k-mesh): 6 s on 4 vCPUs (Intel Xeon 6975P-C).", "Our DFT code, HSE06 single point with band energies (8 atoms, 75 k-points, bands at 3 k-points): 63 s on 16 vCPUs (AMD EPYC).", "Our DFT code, r²SCAN single point with band energies (8 atoms, 5×5×5 k-mesh, bands at 4 k-points): 11 s on 4 vCPUs (AMD EPYC).", "Our DFT code, r²SCAN DFPT Γ-point phonons, permittivity and Born charges with their ground state (8 atoms, 128 k-points, further k-points of its own for the field's response): 97 s on 16 vCPUs (AMD EPYC).", "pydefect, finite-size charge corrections, 18 runs: 2 s each on 4 vCPUs (Intel Xeon), summing to 36 s.", "Its runs, timed or not, include those on the perfect crystal, and any on an element, but not those behind its hull of competing phases."]}}